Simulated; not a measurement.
{"formula": "PbFeIn2O6", "space_group": "R3", "property": "plasma frequency and Fermi velocity", "method": {"name": "r²SCAN+U (U = 2.5 eV on Fe)", "program": "The DFT code and BoltzTraP2 26.3.1", "known_error": "In our tests on 28 metals, its plasma frequencies missed the measured ones by 13% in the median and were mostly too high, most of all in the magnets Fe and FeSn, at 1.7 and 2.6 times the measured."}, "notes": ["BoltzTraP2 interpolated the bands from 294 irreducible k-points. The sums over the Fermi surface are at 300 K, without spin–orbit coupling. The plasma frequency is Drude's, unscreened. All electrons are taken to have one mean free path λ, which isn't calculated. Correlations that make electrons heavier are left out.", "These figures depend on the U, and this method can leave a real Mott insulator metallic.", "These are the figures of the magnetic order that is given, and can change much with that order.", "The remaining notes are on the crystal's structure and ground state.", "r²SCAN+U can choose the wrong magnetic order, or give one to a crystal that really has none."], "caution": "The crystal's structure or ground state is in some doubt; see the notes after the results.", "structure": {"cell": {"a": 5.507, "c": 14.641}, "sites": [["Pb", "3a", 0, 0, 0], ["Fe", "3a", 0, 0, 0.4856], ["In", "3a", 0, 0, 0.2726], ["In", "3a", 0, 0, 0.7827], ["O", "9b", 0.0232, 0.2893, 0.3862], ["O", "9b", 0.0242, 0.6833, 0.5446]], "relaxed_in": "r²SCAN+U (U = 2.5 eV on Fe)", "starting_structure": "a calculated one from the Alexandria database"}, "values": {"plasma_frequency_eV": 1.07, "rms_fermi_velocity_1e5_m_per_s": 1.86, "resistivity_times_mean_free_path_1e-16_ohm_m2": 127, "spin_polarisation_of_current_percent": 70}, "ground_state": {"method": "r²SCAN+U", "program": "dft", "energy_above_hull_meV_per_atom": 104, "magnetic_order": "ferromagnetic"}, "notes_on_the_results": {"notes": ["The resistivity times λ is 127 × 10⁻¹⁶ Ω m² in the ab plane and 128 along c, with a harmonic mean of 127.", "The mean plasma frequency is 0.99 eV for the majority spin and 0.42 eV for the minority spin, which add in squares. In these sums the two spins have 0.01 and 0.15 states per eV and atom, with root-mean-square velocities of 5.66 and 0.76 × 10⁵ m/s. With one relaxation time, the current's spin polarisation is 70%, in favour of the majority spin.", "The remaining notes are on the crystal's structure and ground state.", "The crystal comes out as a metal with its U, which suits insulators: a U favours moments, and an order of charges or orbitals that would open a gap can be missed."]}, "run_times": {"this_property": ["r²SCAN+U single point with band energies, 3 runs (10 atoms, 9×9×9 k-mesh, spin-polarised): from 36 s (bands at 125 k-points) to 56 s (bands at 294 k-points) on 16 vCPUs, summing to 2.3 min.", "BoltzTraP2, band interpolation and Boltzmann transport, 2 runs (10 atoms, 2 bands): 2 s (125 irreducible k-points) and 2 s (294 irreducible k-points) on 4 vCPUs (AMD EPYC).", "Together these used 37 vCPU-minutes."]}}